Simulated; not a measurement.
{"formula": "Fe8Pt", "space_group": "I4/mmm", "property": "surface energy and work function", "of": {"face": "(3 1 0)", "termination": "3 Fe, with Fe2Pt at 0.91 Å beneath it as cut"}, "method": {"name": "r²SCAN on a slab", "program": "dft", "known_error": "In our r²SCAN tests on four faces of Fe and Ni, work functions were 0.25 to 1.0 eV too low, and Fe's mean surface energy matched measurement; other magnets' are untested."}, "notes": ["The slab was started in the crystal's magnetic order, and no other was tried at the face.", "The surface stress is rough: in our test on one face of a metal, it went from 0.8 to 1.9 N/m with the mesh and the thickness.", "The moments are sizes, for each element's outermost atoms, however deep those lie. Each is within a sphere whose radius is about 0.4 of its atom's shortest bond, so a change in that bond at the face changes the value by that alone.", "The cut breaks 50.0 Fe–Fe (2.41 to 2.86 Å) and 15.0 Fe–Pt (2.57 to 2.92 Å) bonds per nm², for the two new faces together.", "The slab is bare and stoichiometric. A learned potential (PET-OMat) chose its cut and starting positions, from which r²SCAN relaxed it. A reconstruction may have been missed, and no other thickness was tried.", "The values leave out spin–orbit coupling.", "The remaining notes are on the crystal's structure and ground state.", "r²SCAN puts the magnetic metals Cr, Fe and Co too low in energy beside many of their compounds, so one that has been made can seem unstable, most of all where that element is among its competing phases.", "r²SCAN can give a metal moments that are too large, or that the real one lacks, and can choose the wrong order."], "caution": "The crystal's structure or ground state is in some doubt; see the notes after the results.", "values": {"surface_energy_J_per_m2": 2.44, "work_function_eV": 4.08, "tensile_surface_stress_averaged_over_directions_N_per_m": 2.7, "outer_atoms_move_out_from_slab_middle_A": {"Fe": {"least": -0.16, "greatest": -0.04}}, "moment_within_spheres_of_topmost_atoms_μB": {"Fe": 3.17, "Pt": 0.45}, "their_moment_within_spheres_in_the_crystal_μB": {"Fe": 2.87, "Pt": 0.55}}, "structure": {"cell": {"a": 8.713, "c": 2.902}, "sites": [["Fe", "8h", 0.3283, 0.3283, 0], ["Fe", "8i", 0.3356, 0, 0], ["Pt", "2a", 0, 0, 0]], "relaxed_in": "r²SCAN", "starting_structure": "a calculated one from the Alexandria database", "slab": {"atoms": 36, "thickness_A": 11.0, "surface_cell": {"a": 2.9, "b": 13.85, "gamma": 84.0}}}, "ground_state": {"method": "r²SCAN", "program": "dft", "energy_above_hull_meV_per_atom": 11, "magnetic_order": "ferromagnetic"}, "notes_on_the_results": {"notes": ["The remaining notes are on the crystal's structure and ground state.", "The crystal lies 11 meV per atom above another structure of this formula, one from our own calculations in space group R-3."]}, "run_times": {"this_property": ["The learned potential PET-OMat, first guess at the structure, which DFT may not use (9 atoms): 8 s on 4 vCPUs (Intel Xeon).", "The learned potential PET-OMat, screening and relaxations of candidate slabs, 3 runs (at most 96 atoms): from 74 s (1 face) to 2.8 min (11 faces) on 16 vCPUs (AMD EPYC), summing to 5.4 min.", "r²SCAN relaxation in a fixed cell (18 atoms, 78 k-points, spin-polarised, cell with vacuum, 5 steps): 5.5 min on 4 vCPUs (Intel Xeon 6975P-C).", "r²SCAN relaxation in a fixed cell (27 atoms, 65 k-points, spin-polarised, cell with vacuum, 5 steps): 57 s on 16 vCPUs (AMD EPYC).", "r²SCAN relaxation in a fixed cell (36 atoms, 39 k-points, spin-polarised, cell with vacuum, 5 steps): 8 s on one H100 GPU.", "r²SCAN single point, 4 runs (spin-polarised): from 4.4 min (9 atoms, 1,824 k-points) to 19 min (18 atoms, 171 k-points, cell with vacuum) on 4 vCPUs, summing to 37 min.", "r²SCAN single point, 2 runs (spin-polarised): 75 s (27 atoms, 133 k-points, cell with vacuum) and 76 s (9 atoms, 1,995 k-points) on 16 vCPUs (AMD EPYC).", "Together these used 5.2 vCPU-hours and 8 s of an H100.", "These runs were for 3 cuts of its faces together."]}}